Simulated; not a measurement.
{"formula": "Mg2Si2AsP3", "space_group": "C2", "property": "spontaneous polarisation and its reversal", "method": {"name": "r²SCAN, with a search for a non-polar structure from which the Berry phase could be followed, at 0 K", "program": "The DFT code, with our own scripts for that search", "known_error": "The error of these figures isn't known, since our tests against measurement counted no such run."}, "notes": ["Of six far references that were found, DFT was given only the one that a learned potential, PET-OMat, chose after relaxing each itself. No value here is the potential's.", "The search can miss a real ferroelectric, as in our tests it did NaNO₂, which reverses by turning its groups.", "The remaining notes are on the crystal's structure and ground state.", "The gap in r²SCAN is typically 20 to 30% too narrow, by our tests."], "caution": "Some of these results are doubtful; see the notes after them.", "values": {"spontaneous_polarisation_μC_per_cm2": null, "switching_barrier_upper_bound_meV_per_atom": null, "polar_well_depth_upper_bound_meV_per_atom": null, "ideal_switching_field_upper_bound_MV_per_cm": null}, "structure": {"cell": {"a": 11.771, "b": 5.752, "c": 5.788, "beta": 118.86}, "sites": [["Mg", "4c", 0.129, 0, 0.8723], ["Si", "4c", 0.127, 0.512, 0.3821], ["As", "2a", 0, 0.2937, 0], ["P", "2b", 0, 0.7171, 0.5], ["P", "4c", 0.2502, 0.2594, 0.7063]], "relaxed_in": "r²SCAN", "starting_structure": "a calculated one from the Open Quantum Materials Database"}, "ground_state": {"method": "r²SCAN", "program": "dft", "energy_above_hull_meV_per_atom": 3, "magnetic_order": "none"}, "notes_on_the_results": {"notes": ["This run failed a check, so its figures are only in these notes, as calculated, and aren't given as values. The non-polar structure that was found is so distant that, without a firm path to it, it says little of the polar well.", "No polarisation or barrier is given. The reference is a non-polar structure halfway to the reversed crystal, but it has no gap, or one under 0.15 eV, in r²SCAN (whose gaps are usually too narrow). Each atom is taken straight to a nearby place of its kind in the reversed copy, so routes on which a group turns far, and most on which layers slide, aren't tried.", "Relaxed with its symmetry held, the reference has space group Immm, and came out 712 meV per atom above the crystal.", "With its own axes and origin, it has a = 4.507 Å, b = 4.858 Å and c = 13.009 Å, with Mg at 4i (0, 0, 0.3738), Si at 4i (0, 0, 0.1004), As at 2b (0, 0.5, 0.5), P at 2d (0.5, 0, 0.5) and P at 4j (0.5, 0, 0.1965).", "The reference lies so high that it says little of how firmly the crystal is polar, and no depth is given for the polar well.", "The search found only far references, which take a large shear, or a shift of over 1.2 Å for some atom or 0.56 Å as a root mean square. A real crystal may well not switch by so long a route."]}, "run_times": {"this_property": ["The learned potential PET-OMat, screening of polarisation-switching paths (8 atoms, 6 paths): 21 s on 4 vCPUs (AMD EPYC).", "r²SCAN relaxation (8 atoms, 64 k-points, 17 steps): 21 s on 4 vCPUs (AMD EPYC).", "r²SCAN relaxation, 2 runs (8 atoms): 14 s (288 k-points, 12 steps) and 19 s (648 k-points, 9 steps) on 16 vCPUs (AMD EPYC).", "Together these used 12 vCPU-minutes."]}}